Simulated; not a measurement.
{"formula": "MgGeO3", "space_group": "C2/c", "property": "point defect", "of": {"defect": "Mg on Ge's site"}, "method": {"name": "r²SCAN supercell at one k-point, searched from several starting structures in PBEsol, relaxed in VASP, given its energies by single points in our DFT code, corrected for its size, and set against HSE06's band edges", "program": "VASP 6.6.1 for the supercells' structures, with our DFT code for their energies, our DFT code for the band edges and the permittivity, and pydefect 0.10.1 for the correction", "known_error": "This sort of defect wasn't checked systematically, but donors' levels deeper than 0.1 eV were 0.4 eV from measured ones on average, and anion vacancies' 0.6 eV; formation energies were 0.5 eV off for Schottky and Frenkel pairs, nearly all in halides, and a like calculation of neutral oxygen vacancies was 0.8 eV off. All those tests but the oxygen vacancies' had VASP's energies for the supercells, and not our DFT code's. The cells weren't relaxed again in our DFT code, which would usually change the energies only slightly. A capture's relaxation and emission peak are more sensitive to that."}, "notes": ["Charges from +2 to −2 were calculated, in a supercell of 80 atoms whose images lie 10.0 Å apart. There, at one mean-value k-point, away from Γ, VASP relaxed 17 defect structures with PBEsol, and then, with r²SCAN, the best at each charge that the defect held. A relaxation stops, often at its first step in the second functional, once it is predicted to gain under 4 meV more in the first or 8 meV in the second, and that gain is counted. One that runs out of steps may have up to 50 meV left. The size correction (after Kumagai and Oba) uses a static permittivity of 7.5 to 9.0 by axis.", "The remaining notes are on the crystal's structure and ground state.", "The gap in r²SCAN is typically 20 to 30% too narrow, by our tests."], "caution": "Some of these results are doubtful; see the notes after them.", "values": {"host_band_gap_eV": 4.59, "stable_charges": null, "transition_levels": [{"charges": "+2/+1", "above_valence_band_eV": 0.12, "below_conduction_band_eV": 4.47}, {"charges": "+1/0", "above_valence_band_eV": null, "below_conduction_band_eV": null}, {"charges": "0/-1", "above_valence_band_eV": null, "below_conduction_band_eV": null}, {"charges": "-1/-2", "above_valence_band_eV": 2.66, "below_conduction_band_eV": 1.93}], "formation_energy_with_fermi_level_at_valence_band_top_eV": {"+2": 3.73, "+1": 3.85, "0": null, "-1": 5.47, "-2": 8.13}, "formation_energy_with_fermi_level_in_mid_gap_eV": 3.18, "growth_for_these_energies": {"favours_the_defect": "most", "chemical_potentials_from_elements_at_0_K_eV": {"Mg": -5.12, "Ge": -3.34}, "in_equilibrium_with": ["O₂ gas at 1000 K and 1 bar", "solid Mg₂GeO₄ from the Materials Project"]}, "opposite_growth": {"chemical_potentials_from_elements_at_0_K_eV": {"Mg": -3.58, "Ge": 0.0}, "in_equilibrium_with": ["elemental Ge", "solid GeO₂ from the Materials Project"], "adds_to_formation_energy_eV": 1.8}, "unpaired_electrons": {"+2": 0, "+1": 1, "0": 0, "-1": 1, "-2": 0}, "capture_of_a_carrier": {"charge_before": -2, "captures": "hole", "zero_phonon_line_eV": 2.66, "relaxation_energy_eV": null, "mean_phonon_energy_meV": null, "huang_rhys_factor": null, "classical_barrier_to_nonradiative_capture_eV": null, "emission_peak_if_radiative_eV": null, "emission_width_at_300_K_eV": null}}, "structure": {"cell": {"a": 9.604, "b": 8.931, "c": 5.163, "beta": 100.84}, "sites": [["Mg", "4e", 0, 0.0926, 0.25], ["Mg", "4e", 0, 0.7305, 0.25], ["Ge", "8f", 0.1997, 0.4052, 0.29], ["O", "8f", 0.116, 0.0904, 0.6309], ["O", "8f", 0.1172, 0.2566, 0.1182], ["O", "8f", 0.1389, 0.4302, 0.5981]], "relaxed_in": "r²SCAN", "starting_structure": "a measured one from the Crystallography Open Database"}, "ground_state": {"method": "r²SCAN", "program": "our DFT code", "energy_above_hull_meV_per_atom": 0, "magnetic_order": "none"}, "notes_on_the_results": {"notes": ["Aligned by the mean electrostatic potential, HSE06's valence-band top lies 0.84 eV below r²SCAN's, and its conduction-band bottom 0.30 eV above r²SCAN's, whose gap is 3.45 eV with the supercell's settings. Unless it is said below, a deep level stays put while those edges move, so its depth changes by that edge's shift.", "The formation energies and levels are from single points in our DFT code with r²SCAN, at the same k-point, on the structures that VASP relaxed: the perfect cell's and the defect's at charges of +2, +1, 0, −1 and −2. The elements' energies are our DFT code's too, as the chemical potentials are. The structures, the spins, the orbitals that decide which states count and the relaxation that follows a capture are VASP's. So are r²SCAN's own gap and band edges above, and the energy by which the perfect crystal traps a carrier, which therefore compares only roughly with the energies here.", "At a charge of −2, it has 4 O at 1.85 to 1.96 Å, where Ge had 4 O at 1.71 to 1.81 Å. At a charge of −1, with one unpaired electron and 80% of the atoms' spin on one O, it has 4 O at 1.86 to 1.94 Å, where Ge had 4 O at 1.71 to 1.81 Å. At a charge of +1, with one unpaired electron and 82% of the atoms' spin on two O, it has 4 O at 1.85 to 2.05 Å, where Ge had 4 O at 1.71 to 1.81 Å, and lies 1.1 Å off the site, and one O atom has moved 1.8 Å off its site. At a charge of +2, it has 5 O at 1.84 to 2.24 Å, where Ge had 4 O at 1.71 to 1.81 Å, and lies 0.6 Å off the site, and one O atom has moved 1.8 Å off its site.", "At a charge of −2 the defect can capture a hole from the valence-band top, which frees 2.66 eV. The energy that the atoms then give to phonons is uncertain, since before they move the captured carrier may lie partly in a band, so it isn't given, and nor is what follows from it. Any error in HSE06's gap passes into these energies. The hole is taken from its band's edge, though by this method it first traps itself in this crystal, by 0.70 eV, which would lower the zero-phonon line by as much.", "That near the valence-band top, and at so high a charge, (+2/+1) may not lie in the gap at all, given the error of the correction for the cell's size.", "The closed shell at a charge of 0 came out unstable beside a stable open one, from whose structure it wasn't started. So a lower form or spin of it may have been missed, and its energy and levels aren't settled.", "These numbers aren't settled, and are only for information. The charges that came out stable are +2, +1, −1 and −2. With the Fermi level at the valence-band top, the formation energy came out at 5.22 eV at a charge of 0. Counted from the valence-band top, the runs put the level (+1/−1) at 0.81 eV.", "O₂ is taken as no richer than at 1000 K and 1 bar, and all else is at 0 K. With the Fermi level less than 0.53 eV below the conduction-band bottom its energy is below zero, so it would form until it had pushed the Fermi level back.", "The level (+2/+1) lies inside r²SCAN's own valence band, and would leave the gap if it moved with that edge to HSE06's. By this method, the last hole at a charge of +2 is bound hardly more deeply, if at all, than one that traps itself in the perfect crystal, which gains 0.70 eV with its self-interaction avoided. So it may belong or pass to the host, and that charge may not be stable. Its structure at a charge of 0 isn't described here, and may differ by bonds that are broken or made. This Mg has no valence electron left to give once the defect's charge is −2, so at +2 the further holes are on the host's atoms, some of which may have formed a new bond. Only the nearest neighbours are listed, so longer bonds may be left out. HSE06 often makes so wide a gap too narrow, by a few tenths of an eV or, in the widest, by over 2 eV, so levels may lie further from one edge or both than is given, and one just inside the true gap may be missed. The edges' error also passes into the formation energies of charged states, and of those with a shallow or localised carrier."]}, "run_times": {"this_property": ["Our DFT code, r²SCAN single point, 7 runs: from 9 s (20 atoms, 48 k-points) to 38 s (80 atoms, 1 k-point, spin-polarised, charged cell) on 4 vCPUs, summing to 2.6 min.", "Our DFT code, HSE06 single point with band energies (20 atoms, 30 k-points, bands at 1 k-point): 48 s on 16 vCPUs (AMD EPYC).", "Our DFT code, r²SCAN single point with band energies (20 atoms, 90 k-points, bands at 4 k-points): 15 s on 4 vCPUs (AMD EPYC).", "Our DFT code, r²SCAN DFPT Γ-point phonons, permittivity and Born charges with their ground state (20 atoms, 48 k-points, further k-points of its own for the field's response): 42 s on 16 vCPUs (AMD EPYC).", "pydefect, finite-size charge corrections, 18 runs: 2 to 4 s each on 4 vCPUs (Intel Xeon), summing to 40 s.", "Its runs, timed or not, include those on the perfect crystal, and any on an element, but not those behind its hull of competing phases."]}}